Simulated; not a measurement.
{"formula": "InP", "space_group": "F-43m", "property": "the electronic and static permittivities, Born charges and optical vibrations at Γ", "method": {"name": "the dielectric response, starting from the crystal as relaxed in LDA", "program": "our DFT code", "run_in": "LDA", "as_run": ["Our DFT code calculated the response to a field and the vibrations at Γ by perturbation theory in LDA, for the relaxed crystal. The k-mesh may be coarse for the vibrations. It wasn't refined further, since a small error in their forces would change the static permittivity by under 4%."], "by_quantity": ["birefringence: LDA, of the electrons alone, at long wavelengths; in size", "refractive index: LDA, of the electrons alone, at long wavelengths"], "in_general": "Perturbation theory gives the electronic permittivity and, except in most magnets, the Born charges. Where it can't take the ground state's functional, another stands in. Harmonic vibrations give the ions' part. Against measurements, r²SCAN's electronic permittivity was typically 5% off (HSE06's 2%), at worst 31% high or 66% low, and the top frequency 3%. Across 120 crystals, r²SCAN's static permittivity was typically 4% off below 20, and 21% above. Our DFT code gives the electrons' response and force constants. A repeat uses VASP. Our own scripts take slopes where runs give only forces or Berry phases, impose symmetry and sum rules, find the modes, and apply Gonze and Lee's formulas.", "caveats": ["In our tests r²SCAN's ε∞ was 7% above measurement in GaAs, but 29% in Cu₂O, whose band edge has d states."]}, "notes": ["Our DFT code calculated the response to a field and the vibrations at Γ by perturbation theory in LDA, for the relaxed crystal. The k-mesh may be coarse for the vibrations. It wasn't refined further, since a small error in their forces would change the static permittivity by under 4%."], "caution": "Some of these results are doubtful; see the notes after them.", "values": {"electronic_permittivity": 11.63, "static_permittivity": 14.3, "refractive_index": 3.41, "birefringence": 0, "lowest_optical_vibration_at_Γ_in_cm⁻¹": 304, "highest_vibration_at_Γ_without_the_longitudinal_shift_in_cm⁻¹": 304, "highest_vibration_at_Γ_with_the_longitudinal_shift_in_cm⁻¹": 337}, "structure": {"cell": {"a": 5.826}, "sites": [["In", "4a", 0, 0, 0], ["P", "4c", 0.25, 0.25, 0.25]], "relaxed_in": "LDA", "starting_structure": "a measured one from the Crystallography Open Database"}, "notes_on_the_results": {"notes": ["Electronic permittivity ε∞, with the ions held: 11.63. Well below the gap and above the vibrations, the mean gives a refractive index of 3.410. In LDA, whose gaps are usually too narrow, the least direct gap is only 0.58 eV, so the index and the figures that follow from it may be too large. In our tests r²SCAN's ε∞ was 7% above measurement in GaAs, but 29% in Cu₂O, whose band edge has d states.", "Born charges in e, as means over directions: In +2.46, P −2.46.", "Static permittivity, with the ions free and the cell held: 14.3. The ions' part comes from the vibration at 304 cm⁻¹, whose kinetic energy is 79% P and 21% In.", "Optical vibrations at Γ, without the longitudinal shift, in cm⁻¹: 304* (×3). Those marked * are infrared-active. With the field that a long polar wave brings, the highest frequency in any direction is 337 cm⁻¹."], "on_the_method": {"caveats": ["In LDA, whose gaps are usually too narrow, the least direct gap is only 0.58 eV, so the index and the figures that follow from it may be too large."]}}, "run_times": {"this_calculation": ["Our DFT code, LDA DFPT Γ-point phonons, permittivity and Born charges with their ground state (2 atoms, 9×9×9 k-mesh, 12×12×12 non-uniform k-mesh for the field's response in a reduced basis): 15 s on 4 vCPUs (Intel Xeon)."]}}